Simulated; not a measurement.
{"formula": "SrYAgSe3", "space_group": "P2_1/m", "property": "relaxed structure and formation energy", "method": {"name": "r²SCAN+rVV10", "program": "dft", "known_error": "On compounds with a large volume per atom in our tests, it missed measured formation enthalpies by 0.06 eV per atom and volumes by 1.7% on average. Its competing phases and elements may have used any of our builds. Put on one zero, their energies agreed within 0.13 meV per atom in nine of ten, but about one magnetic run in fifty ended in another state."}, "notes": ["A learned potential took the relaxation's first steps, and DFT finished it. No distortion of lower symmetry was looked for, except any that an order of spins or orbitals brings, so the crystal may be unstable against one.", "The hull is built from a list of measured and predicted phases of these elements, in the same method. Most of those were relaxed by a learned potential and then loosely by DFT, which in a few left the potential's cell as it was.", "In our tests the cohesive energies of 22 transition metals missed by 0.4 eV per atom on average, and a compound carries its elements' errors in proportion.", "A label such as Se1 counts that element's sites, in the structure's order.", "Our list of phases has no other structure of this formula, so none was compared.", "r²SCAN+rVV10 puts Cu's and Ag's filled d levels too high, so such a compound's gap is typically 0.6 to 1.1 eV too narrow, and can close."], "structure": {"cell": {"a": 8.38, "b": 4.149, "c": 9.247, "beta": 104.41}, "sites": [["Ag", "2e", 0.0893, 0.25, 0.0846], ["Sr", "2e", 0.2, 0.25, 0.7439], ["Y", "2e", 0.6769, 0.25, 0.665], ["Se", "2e", 0.0964, 0.25, 0.3712], ["Se", "2e", 0.562, 0.25, 0.3441], ["Se", "2e", 0.7387, 0.25, 0.9837]], "relaxed_in": "r²SCAN+rVV10", "before_relaxation": {"source": "a calculated one from the Alexandria database", "space_group": "P2_1/m", "cell": {"a": 8.474, "b": 4.185, "c": 9.359, "beta": 104.25}, "sites": [["Ag", "2e", 0.0906, 0.25, 0.0872], ["Sr", "2e", 0.1987, 0.25, 0.7445], ["Y", "2e", 0.6764, 0.25, 0.6649], ["Se", "2e", 0.0977, 0.25, 0.3723], ["Se", "2e", 0.5626, 0.25, 0.345], ["Se", "2e", 0.7398, 0.25, 0.983]]}}, "values": {"formation_energy_eV_per_atom": -1.763, "energy_above_hull_meV_per_atom": 0, "cohesive_energy_eV_per_atom": 4.69, "band_gap_eV": 1.21, "gap_is_direct": false, "least_direct_gap_eV": 1.27, "density_g_per_cm3": 5.56, "volume_Å3_per_atom": 25.95, "magnetic_order": "none", "dimensions_of_bonding": 3, "is_polar": false, "nearest_neighbours_Å": {"Ag–Se": 2.64, "Y–Se": 2.86, "Sr–Se": 3.12}, "neighbours": {"Ag": "4 Se (1 at 2.64, 2 at 2.69 and 1 at 2.85 Å), 2 Ag at 2.80 Å and 2 Y at 3.35 Å", "Sr": "7 Se at 3.12 to 3.34 Å", "Y": "6 Se at 2.86 to 2.89 Å and 2 Ag at 3.35 Å [YSe₆ octahedron, angles 85 to 99°]", "Se1": "1 Ag at 2.64 Å, 2 Y at 2.89 Å and 3 Sr (2 at 3.21 and 1 at 3.34 Å)", "Se2": "3 Y (2 at 2.87 and 1 at 2.88 Å) and 2 Sr at 3.12 Å", "Se3": "3 Ag (2 at 2.69 and 1 at 2.85 Å), 1 Y at 2.86 Å and 2 Sr at 3.20 Å"}, "shortest_distances_of_other_pairs_Å": {"Ag–Sr": 3.5}, "lowest_mixture_of_other_formulas": [{"formula": "SrY2Se4", "space_group": "Pnma", "share_of_atoms": 0.583, "formation_energy_eV_per_atom": -2.282, "structure_is_from": "the Materials Project"}, {"formula": "Ag2Se", "space_group": "P2_12_12_1", "share_of_atoms": 0.25, "formation_energy_eV_per_atom": -0.125, "structure_is_from": "the Materials Project"}, {"formula": "SrSe", "space_group": "Fm-3m", "share_of_atoms": 0.167, "formation_energy_eV_per_atom": -2.388, "structure_is_from": "the Materials Project"}], "energy_above_that_mixture_meV_per_atom": -3}, "notes_on_the_results": {"notes": ["Through its 4 Se, Ag shares edges with 2 Ag, 3 Sr and 2 Y, and corners with 2 Ag (Ag–Se–Ag 101°), 3 Sr and 1 Y. Through its 7 Se, Sr shares faces with 2 Sr, edges with 3 Ag, 2 Sr and 4 Y, and corners with 3 Ag and 6 Y. Through its 6 Se, Y shares edges with 2 Ag, 4 Sr and 4 Y, and corners with 1 Ag and 6 Sr.", "The formation energy is relative to fcc Ag, fcc Sr (ferromagnetic in r²SCAN+rVV10, unlike the real metal; the moments lower that metal by about 8 meV per Sr atom), hcp Y (ferromagnetic in r²SCAN+rVV10, unlike the real metal; the moments lower that metal by about 40 meV per Y atom) and trigonal Se.", "The relaxed crystal is itself among the listed phases, one from Alexandria.", "No moments survive from a start with parallel spins.", "The band gap is indirect, from Γ to the zone-boundary point k = (0, 0, 0.5). The least direct gap lies at the zone-boundary point k = (0, 0, 0.5). Here k is in the reciprocal axes of the conventional cell."]}, "run_times": {"relaxation_and_ground_state": ["The learned potential PET-MAD, first guess at the structure, which DFT may not use (12 atoms): 11 s on 4 vCPUs (Intel Xeon).", "r²SCAN+rVV10 single point (12 atoms, 36 k-points, spin-polarised): 23 s on 4 vCPUs (AMD EPYC).", "r²SCAN+rVV10 single point (12 atoms, 140 k-points): 12 s on 16 vCPUs (AMD EPYC).", "r²SCAN+rVV10 relaxation (12 atoms, 36 k-points, 6 steps): 13 s on 16 vCPUs (AMD EPYC).", "r²SCAN+rVV10 single point with band energies (12 atoms, 36 k-points, bands at 85 k-points): 16 s on 16 vCPUs (AMD EPYC).", "r²SCAN+rVV10 single point with band energies, 2 runs (12 atoms, 36 k-points): 16 s (bands at 10 k-points) and 19 s (bands at 24 k-points) on 4 vCPUs (AMD EPYC).", "Together these used 16 vCPU-minutes."]}}